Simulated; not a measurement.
{"material": "amorphous Ta₅₀Si₄₃Ti₇ oxide", "nominal_atomic_percent": {"O": 69.23, "Si": 13.23, "Ta": 15.38, "Ti": 2.15}, "how_its_cells_were_made": "The learned potential PET-MAD-S 1.6 cooled 6 melts of about 101 atoms (starting temperature 4200 to 4500 K) at 92 to 99 K/ps, with its pressure corrected to DFT's, to 45% of their starting temperature, and then to 300 K in a few ps. VASP, in r²SCAN+rVV10 without spin, then relaxed each glass's atoms and volume at 0 K. Springs kept the hot anions from pairing. So fast a quench leaves more disorder than a real glass has, and the composition may really crystallise or unmix.", "cell": "Number 5 of 6. One cell's values scatter about the glass's.", "atoms_in_the_cell": {"O": 70, "Si": 13, "Ta": 16, "Ti": 2}, "structure": {"method": "A learned potential's quench, last relaxed in r²SCAN+rVV10 by our DFT code.", "cubic_cell_side_angstrom": 11.173, "positions_angstrom": {"O": [[1.32, 4.09, 8.07], [7.42, 10.85, 1.26], [7.51, 6.71, 1.33], [7.06, 11.02, 4.03], [9.34, 10.46, 2.94], [6.18, 2.29, 7.14], [4.61, 6.83, 3.48], [0.71, 6.29, 0.84], [4.08, 3.91, 2.15], [8.32, 1.72, 2.61], [6.11, 11.08, 10.24], [9.77, 4.28, 9.37], [9.16, 7.35, 8.12], [2.8, 4.13, 0.12], [9.13, 4.11, 1.58], [0.22, 8.59, 2.2], [1.08, 11.02, 2.67], [0.31, 6.15, 9.32], [9.62, 2.23, 7.76], [0.3, 0.72, 9.21], [3.41, 3.18, 6.84], [2.09, 6.87, 3.05], [10.88, 2.14, 2.46], [0.47, 7.6, 7.07], [2.21, 2.05, 1.78], [6.94, 9.3, 7.5], [5.91, 4.69, 5.24], [1.63, 1.81, 4.34], [8.51, 9.21, 5.5], [4.89, 8.02, 6.66], [2.5, 6.16, 6.89], [4.63, 1.88, 0.2], [7.43, 8.79, 10.8], [0.6, 8.74, 9.46], [7.56, 6.46, 4.08], [10.78, 10.02, 0.15], [3.58, 9.03, 2.34], [5.22, 10.57, 6.0], [3.72, 10.59, 0.1], [4.79, 3.76, 9.38], [4.96, 8.26, 0.33], [2.75, 6.15, 9.43], [1.43, 4.43, 2.45], [9.84, 7.45, 10.94], [3.03, 8.6, 4.78], [0.71, 3.14, 10.21], [4.08, 0.95, 9.01], [10.14, 9.77, 7.64], [2.52, 11.04, 6.04], [9.04, 4.44, 4.29], [3.23, 4.6, 4.67], [0.99, 1.82, 6.88], [0.47, 4.63, 5.41], [7.98, 0.8, 6.69], [7.06, 6.65, 6.86], [10.74, 6.03, 3.29], [7.85, 5.58, 10.21], [6.43, 4.47, 2.69], [2.29, 8.4, 0.17], [7.59, 2.52, 9.09], [0.04, 11.12, 5.1], [10.96, 8.5, 4.83], [9.33, 2.14, 0.17], [5.96, 7.31, 9.06], [6.75, 3.45, 0.3], [9.58, 6.3, 5.79], [5.25, 5.67, 0.2], [2.86, 8.96, 7.93], [8.71, 10.84, 9.92], [8.05, 3.81, 6.74]], "Si": [[4.63, 0.51, 10.52], [1.29, 0.85, 5.63], [3.64, 9.09, 0.71], [7.95, 0.13, 2.71], [0.93, 5.97, 2.39], [7.44, 10.4, 10.86], [7.93, 2.31, 7.44], [3.32, 7.84, 3.39], [10.37, 5.31, 4.72], [1.14, 1.46, 2.83], [9.47, 2.5, 1.77], [2.53, 3.6, 1.64], [6.21, 7.86, 7.56]], "Ta": [[7.66, 5.34, 5.71], [7.18, 10.49, 5.94], [1.79, 7.45, 8.37], [4.77, 4.98, 3.77], [10.96, 9.91, 3.58], [10.49, 10.35, 9.45], [4.92, 3.83, 0.13], [9.96, 8.27, 6.47], [8.34, 3.51, 10.45], [6.39, 7.18, 10.91], [0.12, 2.51, 8.46], [0.38, 8.27, 0.35], [3.68, 9.51, 6.28], [7.97, 5.43, 2.57], [9.55, 6.29, 9.53], [4.6, 2.5, 8.02]], "Ti": [[2.13, 4.59, 6.28], [1.52, 4.79, 9.86]]}}, "density": {"method": "The volume that VASP's r²SCAN+rVV10 gave after the learned potential's quench.", "known_error": "It was 4% from the measured density (root mean square) in 45 oxide glasses and dense films.", "g_per_cm3": 5.33}, "thermal_conductivity": {"method": "Calculated by the harmonic theory of Allen and Feldman, in r²SCAN+rVV10 without spin, by our plane-wave PAW DFT code. That relaxed the cell's atoms again at its volume, to 0.003 eV/Å, and found its force constants by perturbation theory, at 500 eV and Γ. They were interpolated to 4×4×4 wavevectors, with the long-ranged forces of the Born charges. A mode's diffusivity sums its couplings to the others by the heat flux, and we gave that sum's delta function a Gaussian's standard deviation of 1.3 meV, which is four spacings of the lower half of the modes. The modes have Bose–Einstein statistics, and the structure is frozen at every temperature. Anharmonicity, the long free paths of sound waves, any electrons' heat and a film's interfaces are left out.", "known_error": "It usually reads low, and it failed its check on films. For about 55 bulk oxide glasses at room temperature, it gave a median 0.8 of the measured value, and 0.65 to 1.1 for eight in ten. About a quarter of those were measured as diffusivities, which we multiplied by our own heat capacities. For 19 oxide and nitride films the median was 0.8 too, but that range was 0.5 to 1.6, and it predicted the changes between one laboratory's films no better than assuming none. In–Zn and In–Ga–Zn oxides read 0.45 to 0.75, and no oxide of Hf or Zr could be checked. Other temperatures are nearly unchecked, and the cold values can be much lower still, as Si₃N₄'s was at 100 K.", "at_300_k_w_per_m_k": 0.67, "along_x_y_and_z_at_300_k_w_per_m_k": [0.661, 0.65, 0.7], "by_temperature_w_per_m_k": {"100 K": 0.357, "150 K": 0.475, "200 K": 0.559, "250 K": 0.622, "300 K": 0.67, "400 K": 0.738, "500 K": 0.78, "600 K": 0.808}}, "dielectric_response": {"method": "Perturbation theory in r²SCAN+rVV10 by our DFT code, on a shifted 2×2×2 mesh, with the ions' part from the harmonic modes at Γ. One soft mode can dominate that part in a cell.", "known_error": "These weren't themselves checked against measurements. In 356 oxide cells both constants were a median 2% above those of a method in VASP, whose static constant erred by about 25% against measured oxides. That one was 1.6 to 1.8 times too high for five of nine films with much La or Zr, and only 0.4 to 0.6 of the four highest measured constants, those of Nb₂O₅, SrTa₂O₆, LaLuO₃ and a bismuth borate.", "electronic_dielectric_constant": 3.43, "static_dielectric_constant": 11.3, "mean_born_charges_e": {"O": -2.15, "Si": 3.88, "Ta": 5.65, "Ti": 4.75}}, "run_times": ["r²SCAN+rVV10 relaxation, perturbation theory with a field and Allen–Feldman sums in our DFT code (101 atoms): 523 s on 16 vCPUs (AMD EPYC)."]}